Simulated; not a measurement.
{"formula": "CuMn5Cl12", "space_group": "C2/m", "property": "magnetic ordering temperature, exchange couplings and magnons", "method": {"name": "r²SCAN+U+rVV10 (U = 1.7 eV on Mn) fit to collinear orders' energies, with a classical Monte Carlo", "program": "The DFT code and UppASD 6.0.2", "known_error": "On oxides and fluorides with a U it was mostly too low, and came within a quarter of the measured ordering temperature for 7 of 9 in our first test but only 1 of 11 in a second, where it gave 0.1 to 2 times the measured one, and it was far too high for a ferromagnetic iodide."}, "notes": ["These values belong to the calculated collinear order, which may well not be the real one, and another order would have others.", "The couplings are from the energies of collinear orders, with the relaxed crystal held. 21 runs were made, in cells of up to 36 atoms. The k-meshes have 24 to 48 points.", "This fit gave KCuF₃ five times its measured temperature, so with spins on Cu its temperatures may be far too high.", "The model leaves out anisotropy, which can hold a collinear order against a small gain.", "The Curie–Weiss temperature is much rougher than an ordering temperature, and can have the wrong sign where couplings compete.", "A coupling's neighbours are the number of such pairs that an atom of its first site has, on average.", "With a U the couplings and magnons may still be too strong. Classical spins order too low, which can hide that in the temperature.", "An element's sites are numbered as they come in the structure.", "The remaining notes are on the crystal's structure and ground state.", "r²SCAN binds monovalent Cu in halides too weakly against divalent Cu and the metal, by 0.3 to 0.5 eV for each Cu atom in our tests against measurement. So it makes the real CuCl, CuBr and CuI unstable, and halides with less Cu too stable.", "r²SCAN+U+rVV10 can choose the wrong magnetic order, or give one to a crystal that really has none."], "caution": "Some of these results are doubtful; see the notes after them.", "values": {"curie_temperature_K": null, "mean_field_temperature_K": null, "curie_weiss_temperature_K": -7.2, "model_keeps_the_order": false, "magnon_bandwidth_meV": null, "mean_spins_with_what_they_induce_μB": {"Cu": 1.0, "Mn1": 5.0, "Mn2": 5.0, "Mn3": 5.0}, "chief_couplings": [{"pair": "Mn2–Mn2", "distance_Å": 3.51, "neighbours": 1, "spins": "parallel", "J_meV": -3.55}, {"pair": "Mn2–Mn2", "distance_Å": 3.74, "neighbours": 2, "spins": "parallel", "J_meV": 0.43}, {"pair": "Mn1–Mn3", "distance_Å": 3.62, "neighbours": 2, "spins": "parallel", "J_meV": -1.01}, {"pair": "Mn1–Mn3", "distance_Å": 3.69, "neighbours": 4, "spins": "parallel", "J_meV": 0.8}, {"pair": "Mn3–Mn3", "distance_Å": 3.62, "neighbours": 1, "spins": "parallel", "J_meV": 0.37}, {"pair": "Mn3–Mn3", "distance_Å": 3.68, "neighbours": 2, "spins": "parallel", "J_meV": 0.14}, {"pair": "Cu–Mn2", "distance_Å": 3.66, "neighbours": 4, "spins": "opposed", "J_meV": -2.1}, {"pair": "Cu–Mn2", "distance_Å": 3.66, "neighbours": 2, "spins": "opposed", "J_meV": -1.02}, {"pair": "Mn1–Mn2", "distance_Å": 6.14, "neighbours": 4, "spins": "parallel", "J_meV": -0.05}, {"pair": "Cu–Mn3", "distance_Å": 6.16, "neighbours": 4, "spins": "opposed", "J_meV": -0.31}, {"pair": "Mn2–Mn3", "distance_Å": 6.17, "neighbours": 2, "spins": "parallel", "J_meV": -0.14}, {"pair": "Mn2–Mn3", "distance_Å": 6.22, "neighbours": 2, "spins": "parallel", "J_meV": -0.11}, {"pair": "Cu–Mn1", "distance_Å": 6.22, "neighbours": 2, "spins": "opposed", "J_meV": -0.59}, {"pair": "Cu–Cu", "distance_Å": 6.3, "neighbours": 4, "spins": "parallel", "J_meV": -0.2}]}, "structure": {"cell": {"a": 6.422, "b": 10.849, "c": 11.771, "beta": 80.51}, "sites": [["Cu", "2a", 0, 0, 0], ["Mn", "2d", 0, 0.5, 0.5], ["Mn", "4g", 0, 0.3384, 0], ["Mn", "4h", 0, 0.1667, 0.5], ["Cl", "4i", 0.2043, 0, 0.3798], ["Cl", "4i", 0.389, 0, 0.8734], ["Cl", "8j", 0.117, 0.1557, 0.1126], ["Cl", "8j", 0.2043, 0.3328, 0.3787]], "relaxed_in": "r²SCAN+U+rVV10 (U = 1.7 eV on Mn)", "starting_structure": "a calculated one from the Alexandria database"}, "ground_state": {"method": "r²SCAN+U+rVV10", "program": "dft", "energy_above_hull_meV_per_atom": 14, "magnetic_order": "ferrimagnetic", "kind_of_order_is_decided_in_this_method": false}, "notes_on_the_results": {"notes": ["They are fitted to E = −Σ J e·e over pairs of unit vectors, so a positive J favours parallel spins. There are 16 couplings, out to 6.3 Å, which take in those of longer bonds. Of the couplings, 2 are too small to tell from none, and taken as none. The fit has no separate term for one bond within that reach, at 6.30 Å, so its coupling is either missing or taken in by others. The fit misses the energies by 0.04 meV per spin, where those energies span 4.3 meV per spin.", "All of one atom's couplings add up to: Cu +12.1, Mn1 +2.14, Mn2 +1.92, Mn3 +1.36 meV. In such a sum each counts as positive where it favours this order. In the model, parallel spins lie 4.3 meV per spin above this order, with the structure held.", "Cooled in UppASD, the model ends in a spiral or canted state, 0.74 meV per spin below this order. That gain is 30.0% of the cooled state's energy. In that state the Mn2–Mn2 pairs at 3.51 Å that are parallel in this order have a mean cosine of −0.44, and the Cu–Mn2 pairs at 3.66 Å that are opposed in this order have a mean cosine of −0.57.", "In a classical Monte Carlo (UppASD) the cooled state orders at 9.8 K, against 23 K in mean field. Since that state isn't the collinear order that was calculated, neither of its temperatures is given as a value. In a ferrimagnet the Curie–Weiss temperature describes only the susceptibility far above the transition, and says little about the transition itself.", "With the same couplings, quantum spins that all had one S would have mean-field and Curie–Weiss temperatures (S + 1)/S times as large as these classical ones. But the model's moments differ in size, and if the real spins do too, no such factor holds.", "The remaining notes are on the crystal's structure and ground state.", "The magnetic order is undecided, since the lowest states are too close to rank with confidence.", "The gap depends on the order: in r²SCAN+U+rVV10 and on the same k-points, another state, with opposed spins and no net moment, has a gap that is 0.06 eV wider.", "The crystal has moments on Cu, which has no U, and in our tests on such compounds the gap in r²SCAN+U+rVV10 was typically a third of HSE06's."]}, "run_times": {"this_property": ["r²SCAN+U+rVV10 single point, 21 runs (spin-polarised): from 6 s (18 atoms, 48 k-points) to 66 s (36 atoms, 24 k-points) on 16 vCPUs, summing to 6.6 min.", "UppASD, classical Heisenberg Monte Carlo temperature scan with the model's ground state (6 spins and 38 couplings per cell, supercells of some thousands of spins): 27 s on 16 vCPUs (AMD EPYC).", "Together these used 1.9 vCPU-hours."]}}